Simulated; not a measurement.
{"formula": "Fe3C", "space_group": "Pnma", "property": "the elastic constants, and the bulk, shear and Young's moduli", "method": {"name": "small strains, starting from the crystal as relaxed in optB86b-vdW", "program": "VASP 6.6.1", "run_in": "optB86b-vdW", "as_run": ["VASP strained the relaxed crystal, in optB86b-vdW."], "in_general": "The cell is strained slightly along each independent direction, its atoms are relaxed, and the elastic constants are read from the stresses, in the ground state's own method and magnetic order. The moduli are Hill's means for a dense polycrystal at 0 K. They say how a perfect crystal gives at first, and nothing of when it yields or breaks. Our DFT code, VASP or ABINIT gives the forces and stresses, and our own scripts fit the constants to them. Outside our DFT code they also relax the atoms, and they correct VASP's stress for its cutoff."}, "notes": ["VASP strained the relaxed crystal, in optB86b-vdW."], "caution": "Some of these results are doubtful; see the notes after them.", "values": {"bulk_modulus_in_GPa": 219, "shear_modulus_in_GPa": 75, "Young's_modulus_in_GPa": 203}, "structure": {"cell": {"a": 4.989, "b": 6.68, "c": 4.441}, "sites": [["Fe", "4c", 0.0349, 0.25, 0.1615], ["Fe", "8d", 0.178, 0.0676, 0.6672], ["C", "4c", 0.3775, 0.25, 0.9369]], "relaxed_in": "optB86b-vdW", "starting_structure": "a measured one from the Crystallography Open Database"}, "notes_on_the_results": {"notes": ["Elastic constants in GPa (atoms relaxed under strains of about 2%, x along a and y in the plane of a and b): C₁₁ = 376, C₁₂ = 167, C₁₃ = 131, C₂₂ = 353, C₂₃ = 185, C₃₃ = 294, C₄₄ = 19.7, C₅₅ = 135, C₆₆ = 138.", "A polycrystal, by Hill's mean: bulk modulus 219 GPa, shear modulus 75.3 GPa, Young's modulus 203 GPa, Poisson's ratio 0.35. The crystal is so anisotropic that the mean is only a rough guide, since Reuss's and Voigt's bounds put the shear modulus between 56.0 and 94.5 GPa."]}, "run_times": {"this_calculation": ["The learned potential PET-OMat, finite-difference Hessian to precondition DFT's relaxation, 7 runs (16 atoms): 7 to 8 s each on 4 vCPUs (AMD EPYC), summing to 55 s.", "VASP, optB86b-vdW relaxation in a fixed cell for the elastic constants, 7 runs (16 atoms, 1,404 k-points, spin-polarised): from 43 min (4 steps) to 4.0 h (6 steps) on 32 vCPUs, summing to 18 h.", "Together these used 577 vCPU-hours."]}}